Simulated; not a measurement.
{"formula": "TbCoSi", "space_group": "P4/nmm", "property": "electron–phonon coupling and superconductivity", "method": {"name": "An attempt at harmonic phonons and their coupling to the electrons by linear response in r²SCAN, without spin–orbit coupling, and then at the isotropic Eliashberg equations, with an assumed μ* of 0.13, the conventional value (arXiv:cond-mat/9604124), which we take at the phonons' root mean square energy", "program": "our DFT code", "known_error": "In our tests on 39 superconductors it gave 0.3 to 5.5 times the measured transition temperature, and typically 1.3 times, on 20 its λ was typically 1.5 times the value inferred from experiment, and a few metals that hardly superconduct, or don't, got transitions of up to 12 K, but no crystal in those tests has 4f moments."}, "notes": ["Our DFT code relaxed the crystal again in r²SCAN, where its volume is 0.2% larger and its cell's proportions change by 12%. Linear response gave its harmonic phonons and their coupling to the electrons, on a mesh that stands for a supercell 12 Å wide. The electrons' smearing of 0.4 eV, with which the phonons were calculated, can hide a weak charge-density wave. For the sums over the Fermi surface, the phonons and their coupling were interpolated onto a much denser mesh.", "The 4f moments of Tb, which would break the pairs and could remove any transition, are left out.", "The remaining notes are on the crystal's structure and ground state.", "Tb is calculated as trivalent, with its 4f electrons held in the core, so their moment and levels are left out. Its PAW file is pslibrary's, regenerated with an added f projector that was set by agreement with VASP.", "r²SCAN can give a metal moments that are too large, or that the real one lacks, and can choose the wrong order."], "caution": "Some of these results are doubtful; see the notes after them.", "values": {"electron_phonon_coupling_lambda": null, "superconducting_temperature_without_4f_moments_K": null}, "structure": {"origin_choice": 2, "cell": {"a": 4.017, "c": 6.541}, "sites": [["Tb", "2c", 0.25, 0.25, 0.3133], ["Co", "2a", 0.75, 0.25, 0], ["Si", "2c", 0.25, 0.25, 0.8154]], "relaxed_in": "r²SCAN", "starting_structure": "a calculated one from the Materials Project"}, "ground_state": {"method": "r²SCAN", "program": "our DFT code", "energy_above_hull_meV_per_atom": 0, "magnetic_order_without_4f_moments": "antiferromagnetic"}, "notes_on_the_results": {"notes": ["No value is given. The ground state has moments, which a run in PBEsol didn't keep, and this calculation is of the crystal without them.", "It is a semimetal or a poor metal, with a plasma energy of 1.0 eV in r²SCAN, whose few carriers depend too much on the functional and the mesh. The run's numbers follow all the same. They may be far off.", "Coupling: λ = 0.23, with 0.23 states per eV per atom at r²SCAN's Fermi level. The density of states is averaged over much less than 0.1 eV, and a mean over that range differs from it. The phonons that couple have a logarithmic mean of 12.5 meV and a root mean square of 19.4 meV, so λ⟨ω²⟩ = 86 meV². That product goes inversely as the mass of the atoms that move, so it weighs light atoms most, and compares the strength of scattering only between crystals of like masses. The highest phonon is 49.2 meV.", "Phonons under 10.7 meV give half of λ. By wavevector, the 8% of the zone that couples most strongly gives half. The three lowest of the 18 branches give 55%. By the atoms that move, Tb gives 0.15, Co gives 0.03 and Si gives 0.05.", "Transition: the isotropic Eliashberg equations give none down to 0.1 K with an assumed repulsion of μ* = 0.13, or even 0.10. The anisotropic equations, which let the gap vary over the Fermi surface as it can in a clean crystal, and follow the density of states away from the Fermi level, give 0.48 K.", "The coupling makes the electrons 1 + λ = 1.23 times as heavy, and with that their heat capacity over the temperature is γ = 1.97 mJ/(mol K²) per formula unit. The bands alone give a plasma energy of E = 1.0 eV and a Fermi speed of v = 0.16 × 10⁶ m/s, in the mean over directions. With no isotropic transition, no gap, penetration depth or coherence length is given.", "With an eighth of the points on the mesh for the Fermi surface, λ comes out 2% lower. The full mesh's density of states is within 3% of the converged one. The phonons' own mesh wasn't refined. At q = (0.5, 0, 0), q = (0.5, 0, 0.5), q = (0.5, 0.5, 0) and q = (0.5, 0.5, 0.5) in the reciprocal axes of the cell that is given, where a distortion would double the primitive cell, the phonons are merely interpolated, so an instability there could be missed.", "The remaining notes are on the crystal's structure and ground state.", "Learned potentials relaxed some other structures of this formula and put them higher, and DFT didn't calculate them, so one may still be lower.", "In its magnetic order, a distortion strains the crystal by up to 1.0%, which is averaged out in the structure that is given."]}, "run_times": {"this_property": ["Our DFT code, r²SCAN single point, 2 runs (6 atoms): 4 s (96 k-points) and 8 s (810 k-points) on 4 vCPUs (AMD EPYC).", "Our DFT code, r²SCAN relaxation, 2 runs (6 atoms, 384 k-points): 6 s (2 steps) and 15 s (10 steps) on 4 vCPUs (AMD EPYC).", "Our DFT code, r²SCAN DFPT electron–phonon coupling with its ground state, Boltzmann resistivity and Eliashberg equations (6 atoms, 486 k-points, 18-point q-mesh, 9,216-point fine k- and q-mesh): 13 min on 60 vCPUs (Intel Xeon).", "Together these used 13 vCPU-hours."]}}